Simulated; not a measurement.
{"formula": "C12H14Cl4N4O2Pt", "space_group": "P-1", "property": "refractive index and optical absorption", "method": {"name": "r²SCAN with spin–orbit coupling, by independent particles, with the shift that would give HSE06's gap without the coupling, and without excitons, local fields or phonons", "program": "dft", "known_error": "In our tests it missed 15 measured gaps of compounds of Tl, Pb or Bi by 0.4 eV on average, mostly too low, and eight refractive indices were 4% too high."}, "notes": ["Each transition is smeared by 0.1 eV, which limits how well an onset is placed.", "If this gap lies between the filled and the empty d levels of Pt, excitations within that shell can absorb light far below it.", "The onsets rest on HSE06's gap, which is too narrow in such crystals, and leave out excitons, which lower a real edge and so take back much of that error, or reverse it. In our two tests, that gap lay 0.3 and 0.4 eV above the measured edge of absorption.", "The remaining notes are on the crystal's structure and ground state.", "With spin–orbit coupling a gap in r²SCAN+rVV10 is usually too narrow, so it needn't be nearer the real one than the gap without."], "caution": "The crystal's structure or ground state is in some doubt; see the notes after the results.", "values": {"refractive_index_at_long_wavelengths": 1.87, "electronic_permittivity": 3.51, "refractive_index_at_589_nm": 1.98, "refractive_index_at_589_nm_by_polarisation": {"at 28° from b": 1.77, "at 28° from a": 2.0, "at 9° from c": 2.15}, "birefringence_at_long_wavelengths": 0.332, "birefringence_at_589_nm": 0.379, "abbe_number": null, "onset_of_direct_absorption_at_1_per_μm_eV": 2.52, "onset_above_band_gap_eV": 0.04, "onset_of_direct_absorption_at_10_per_μm_eV": 2.63, "direct_absorption_at_589_nm_per_μm": 0, "efficiency_of_an_ideal_solar_cell_0.5_μm_thick_by_direct_absorption_percent": 10.5}, "structure": {"cell": {"a": 6.832, "b": 7.326, "c": 8.307, "alpha": 89.14, "beta": 73.75, "gamma": 88.23}, "sites": [["Pt", "1a", 0, 0, 0], ["C", "2i", 0.0107, 0.3226, 0.6556], ["C", "2i", 0.0946, 0.7671, 0.4403], ["C", "2i", 0.0876, 0.6388, 0.1775], ["C", "2i", 0.2277, 0.3804, 0.5914], ["C", "2i", 0.2934, 0.8143, 0.3665], ["C", "2i", 0.2875, 0.6876, 0.1096], ["O", "2i", 0.3031, 0.4667, 0.6853], ["N", "2i", 0.3301, 0.3366, 0.4345], ["N", "2i", 0.3833, 0.7724, 0.2056], ["H", "2i", 0.0297, 0.8003, 0.5716], ["H", "2i", 0.0063, 0.5708, 0.1029], ["H", "2i", 0.2675, 0.2678, 0.3574], ["H", "2i", 0.3855, 0.884, 0.4316], ["H", "2i", 0.3722, 0.6645, 0.9802], ["H", "2i", 0.4726, 0.3879, 0.3865], ["H", "2i", 0.4694, 0.1874, 0.8473], ["Cl", "2i", 0.2033, 0.1886, 0.1016], ["Cl", "2i", 0.2687, 0.9517, 0.7622]], "relaxed_in": "r²SCAN+rVV10", "starting_structure": "a measured one from the Crystallography Open Database"}, "ground_state": {"method": "r²SCAN+rVV10", "program": "dft", "energy_above_hull_meV_per_atom": 199, "magnetic_order": "none"}, "notes_on_the_results": {"notes": ["Every transition is moved up by 1.02 eV, which without the coupling would make the least direct gap 2.79 eV, as in HSE06. The coupling narrows r²SCAN's least direct gap by 0.27 eV, to 1.51 eV, which the shift makes 2.52 eV. It narrows r²SCAN's band gap by 0.25 eV, and the same change turns the 2.74 eV in HSE06 into 2.49 eV.", "Some polarisation reaches 1 per μm at 2.52 eV, and at 2.64 eV all of them do, a spread of 0.12 eV. The first polarisation lies at 20° from c and the last nearly perpendicular to the bc plane, 89° apart.", "Up to 10 eV, the mean ε₂, smoothed by 0.1 eV, has 6 peaks, of which the lowest in energy and the most prominent are 1.5 at 2.7 eV, 3.3 at 5.6 eV, 4.2 at 6.9 eV and 2.8 at 7.7 eV.", "The mean index rises by 0.3078 from 656 to 486 nm, for an Abbe number of 3.2, which doesn't count, since the crystal absorbs at or near those wavelengths.", "Sunlight (AM1.5G) offers 6.4 mA/cm² above the band gap of 2.49 eV, of which a film 500 nm thick on a mirror, with no reflection at its front, absorbs 5.3. With only the radiative loss of a perfect absorber with that gap, a film's efficiency would be 10.5%.", "Without the coupling, by the same functional and shift, absorption would reach 1 per μm at 2.79 eV, which is 0.05 eV above its band gap of 2.74 eV; the spread between polarisations would be 0.08 eV; the index at 589 nm would be 1.95; the Abbe number would be 9.1; a film's efficiency would be 6.1%.", "The remaining notes are on the crystal's structure and ground state.", "In our tests on crystals of molecules, so narrow a gap in r²SCAN+rVV10 was typically 25 to 40% narrower than HSE06's."]}, "run_times": {"this_property": ["r²SCAN single point, 2 runs (37 atoms): 5 s (24 k-points) and 12 s (120 k-points) on 16 vCPUs.", "r²SCAN single point with band energies, 2 runs (37 atoms, 24 k-points): 11 s (bands at 45 k-points) and 17 s (bands at 105 k-points) on 16 vCPUs (Intel Xeon).", "HSE06 single point with band energies (37 atoms, 24 k-points, bands at 4 k-points): 35 s on 16 vCPUs (Intel Xeon).", "r²SCAN+SOC single point with band energies (37 atoms, 24 k-points, with a search for the band edges over many further k-points): 40 s on 16 vCPUs (Intel Xeon).", "r²SCAN+SOC single point with independent-particle optics (37 atoms, 48 k-points, 384-point k-mesh for the optics, 338 bands): 18 min on 16 vCPUs (Intel Xeon).", "r²SCAN single point with independent-particle optics, 2 runs (37 atoms, 48 k-points, 169 bands): 60 s (k·p interpolation between the k-points) and 90 s (384-point k-mesh for the optics) on 16 vCPUs (Intel Xeon).", "Together these used 6.1 vCPU-hours."]}}